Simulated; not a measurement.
{"formula": "Au4SnSb3", "space_group": "Pm-3m", "property": "Mössbauer parameters", "of": {"nucleus": "121Sb"}, "method": {"name": "r²SCAN", "program": "dft", "known_error": "In our tests its isomer shifts missed 16 measured ones by 0.5 mm/s on average, and its quadrupole couplings missed 83 measured ones of various elements, three of them Sb's, by 10% in the median."}, "notes": ["The parameters are for atoms at rest. Velocities are for the γ ray of 37.13 keV. The coupling is eQVzz, for the ground level's tabulated quadrupole moment Q of −543 mb (Stone, IAEA, INDC(NDS)-0833, 2021).", "The isomer shift is against InSb, from the density at the nucleus by a straight line that is fitted to the measured shifts of 16 sites. In our tests that line put InSb itself at +0.47 mm/s, and not at zero. How well it ranks similar crystals hasn't been tested.", "Spin–orbit coupling is left out, which can move the gradients at and beside Au, Sn and Sb. In our tests it moved some heavy elements' by next to nothing, and Bi's in Bi₂Se₃ by over half."], "caution": "Some of these results are doubtful; see the notes after them.", "structure": {"cell": {"a": 5.699}, "sites": [["Au", "1a", 0, 0, 0], ["Au", "3c", 0, 0.5, 0.5], ["Sn", "1b", 0.5, 0.5, 0.5], ["Sb", "3d", 0.5, 0, 0]], "relaxed_in": "r²SCAN", "starting_structure": "a calculated one from the Alexandria database"}, "values": {"sites": {"Sb": {"isomer_shift_mm_per_s": -1.93, "quadrupole_coupling_mm_per_s": 1.25}}}, "ground_state": {"method": "r²SCAN", "program": "dft", "energy_above_hull_meV_per_atom": 25, "magnetic_order": "none"}, "notes_on_the_results": {"notes": ["At Sb, a coarser mesh of k-points changes the quadrupole coupling by 0.43 mm/s.", "So its gradient, in 10²¹ V/m², isn't given as a value: Vzz = −2.86 along ⟨100⟩ (towards a neighbouring Au) and η = 0.", "By Löwdin's projections, Sb's valence shell holds 1.85 s and 3.41 p electrons, of which the p orbital along the axis of Vzz holds 1.15 electrons, and the two across it 1.13 each on average. These counts move charge from anions to cations, so they compare only between sites with like neighbours, and to about 0.03 electron. In our tests an imbalance of under 0.2 electron followed the gradient poorly. In a few test crystals an s electron was worth about −19 mm/s of shift, and a p electron +1."]}, "run_times": {"this_property": ["r²SCAN single point with electric field gradients, 2 runs (8 atoms): 13 s (11×11×11 k-mesh) and 21 s (2,000 k-points) on 4 vCPUs (AMD EPYC).", "r²SCAN single point (8 atoms, 500 k-points): 14 s on 4 vCPUs (AMD EPYC).", "Together these used 3.2 vCPU-minutes."]}}